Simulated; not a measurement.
{"formula": "BaAu2SiTe4", "space_group": "I-42m", "property": "optical response and colour of a metal", "method": {"name": "r²SCAN+rVV10", "program": "dft", "known_error": "In our tests on 21 metals, its reflectance near 633 nm missed the measured one by 4 percentage points in the median, but by 19 to 28 in copper, TiN and AuAl₂, and in an earlier test by 38 in VN."}, "notes": ["The spectrum is that of independent particles, without local fields or spin–orbit coupling. The free electrons' damping isn't calculated, but taken as 0.1 eV. The transitions between bands are smeared by 0.1 eV, and their lifetimes, which would smooth peaks and dips, are left out.", "A reflectance is a flat surface's at normal incidence, and the colour is that of its mirror reflection in daylight. They and ε are means over polarisations. The film is free-standing and has that mean ε, and the sunlight is AM1.5G. The sphere is far smaller than the wavelength, and a value for a range is a mean over photon energy. The dip is the lowest clear local minimum from 390 to 750 nm, and its place is only rough.", "r²SCAN+rVV10 puts the filled d bands of Au too high, so any transitions from them begin too low, in a true metal by some tenths of an eV.", "The lowest plasmon is taken as the first energy at which ε₁ rises through zero with an ε₂ under 2, or under 5 if that zero is sharp. The strongest peak of energy loss can lie far higher. Over 8 eV ε₁ often grazes zero, so the plasmon can be many eV wide, and another zero could have counted. Its energy hasn't been tested against measurement."], "values": {"unscreened_plasma_energy_of_free_electrons_eV": 1.51, "least_unscreened_plasma_energy_over_polarisations_eV": 0.93, "polarisation_of_plasmon_and_onset": "across c", "lowest_plasmon_eV": 12.89, "interband_onset_eV": 0.53, "reflectance_percent": {"450 nm": 37, "550 nm": 40, "633 nm": 41, "650 nm": 40}, "permittivity_at_633_nm": {"ε1": 14, "ε2": 13}, "dip_in_reflectance": {"wavelength_nm": 400, "reflectance_percent": 33}, "interband_ε2": {"0.5 eV": 0.43, "0.75 eV": 3.3, "1 eV": 3.9, "1.25 eV": 4.7, "1.5 eV": 5.5, "2 eV": 13, "3 eV": 8.3, "5 eV": 8.7}, "colour_CIELAB": {"L*": 69, "a*": 0, "b*": 4, "C*": 4}, "sunlight_absorbed_by_an_opaque_piece_percent": 64, "daylight_through_a_10_nm_film_percent": 34, "width_of_hyperbolic_range_eV": 0.01, "absorption_of_a_small_sphere_in_water_um2_per_um3": {"400 to 700 nm": 11, "700 to 1350 nm": 2.3}, "mean_interband_ε2_from_800_to_2500_nm": 3.8}, "structure": {"cell": {"a": 7.493, "c": 8.805}, "sites": [["Ba", "2a", 0, 0, 0], ["Au", "4d", 0, 0.5, 0.25], ["Si", "2b", 0, 0, 0.5], ["Te", "8i", 0.1957, 0.1957, 0.3383]], "relaxed_in": "r²SCAN+rVV10", "starting_structure": "a calculated one from the Alexandria database"}, "ground_state": {"method": "r²SCAN+rVV10", "program": "dft", "energy_above_hull_meV_per_atom": 115, "magnetic_order": "none"}, "notes_on_the_results": {"notes": ["The free electrons' plasma energy is 1.51 eV (1.7 across c and 0.9 along c). The plasmon is given for light polarised across c, where the crystal conducts best. That polarisation's ε₁ first rises through zero at 0.41 eV, but with an ε₂ of 4.3 that is too damped to count as a plasmon. With such a loss a zero counts only if its width is under a fifth of its energy, and this one's width is 0.09 eV, which depends on the assumed damping. The lowest zero that is sharp, or has little loss, is the plasmon at 12.89 eV.", "Up to 8 eV, the mean ε₂ of the transitions between bands has local peaks of 13 at 2.1 eV, 11 at 3.5 eV and 10 at 4.4 eV. For light polarised across c, the ε₂ of the transitions between bands first reaches 1 at 0.53 eV. A clear window, in which it stays under 1 just above the plasmon, is looked for only where the plasmon lies under 5 eV.", "At 633 nm, by axis, ε is 16 + 17i across c and 9.9 + 3.8i along c. Depending on the polarisation, it reflects 47% across c and 29% along c, a contrast of 18 points.", "The absorption of a small sphere of it in water has no strong, clear peak between 0.5 and 5 eV, but rises to 51 μm² per μm³ by 5 eV. The sphere's plasmon needs ε₁ near −3.5 and a small ε₂.", "From 4.50 eV to 6.50 eV, ε₁ is negative for one polarisation and positive for another, and that is the widest of several such stretches. But to count as hyperbolic it has to be larger in size than ε₂ in both, and no such range is 0.05 eV wide. Within that stretch it comes nearest at 5.96 eV, where ε is −1.6 + 6.5i across c and 1.3 + 7.1i along c.", "The remaining notes are on the crystal's structure and ground state.", "Another structure of this formula, one from OQMD in space group I222, lies 76 meV per atom below the crystal."]}, "run_times": {"this_property": ["r²SCAN+rVV10 single point with independent-particle optics (8 atoms, 256 k-points, 131 bands, k·p interpolation between the k-points): 2.2 min on 4 vCPUs (Intel Xeon)."]}}